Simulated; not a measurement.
{"formula": "ZnInGaO4", "crystal": "ordered InGaZnO4", "space_group": "R3m", "property": "how much a point defect lowers the lattice thermal conductivity", "of": {"defect": "Ag on In's site", "site": "3a (0, 0, 0.2153)", "charge": 0, "unpaired_electrons": 2, "guest's_distance_from_that_site_in_r²SCAN_Å": 0.01, "masses_amu": {"Ag": 107.9, "In": 114.8}, "1e20_per_cm3_as_percent_of_the_atoms": 0.12}, "series": ["Defects on In's site in ordered InGaZnO4, at a charge of 0, as scatterers of heat", "Ag on In's site in ordered InGaZnO4, at each charge, as a scatterer of heat", "Ag on In's site in different crystals, at a charge of 0, as a scatterer of heat"], "method": {"programs": "VASP 6.6.1 for the forces, phono3py 4.13 for three-phonon scattering and the Boltzmann equation, FourPhonon 1.3 for four-phonon scattering, and our own scripts for the sum over the three lowest branches, isotope scattering (by Tamura's formula), relaxations, force constants and T-matrix", "steps": ["The defect's spin and starting structure were taken from a separate search of ours in VASP, among several structures. By that search's energies in r²SCAN, set against HSE06's band edges, this is its stable charge for Fermi levels from 1.07 to 2.11 eV above the valence-band top, in a gap of 3.03 eV.", "It was relaxed in r²SCAN in supercells of 63 and 175 sites, and from r²SCAN's structure in HSE06 and in PBEsol in 63, each at that method's own lattice constants, with its spin held. Its distances and stretching constants are given for the large supercell in r²SCAN, and for the small one in the other two. ", "In each of those, force constants were calculated for the guest and its first neighbours, and for any far-moved or spin-bearing atoms and their neighbours, by moves of ±0.02 Å, with symmetry used for equivalent atoms. In r²SCAN's small supercell that was done for the nearest 14 atoms, out to about the second neighbours, and every method takes the outer ones' part from there. HSE06 and PBEsol take the change from the small supercell to the large one from r²SCAN. Further out, to about 9 Å, the change in the force constants comes from the defect's strain and the pure crystal's third-order constants.", "Each phonon's rate of scattering is the T-matrix's, which holds to all orders for one defect in an endless crystal (after Mingo and others, 2010). It's averaged over the defect's orientations, multiplied by the concentration, and added to the phonon's other rates. A rate that is given for a frequency is a weighted mean over the phonons within about 12% of it, each scaled to it as the fourth power (or within about 20% and as the square, for the pure crystal's). So near a sharp resonance it can be far from the rate at that very frequency. Mass and bonds interfere, so their separate parts don't add up to the whole. A resonance here is a frequency at which one scattering channel's phase shift rises through an odd multiple of π/2, where that channel scatters as strongly as it can. It may be sharp or very broad, and is counted only if the shift goes on by at least 0.1π before it falls back. The shifts are found with the crystal's spectrum smoothed over about 0.2% of its highest frequency, so a resonance that needs a sharper feature of that spectrum, such as a flat band's edge, isn't counted. In 200 tests on coarser grids of frequencies and wavevectors, 96% gave the same result within 3%. In the others the lowest resonance moved by up to 60%, or was found on only one grid.", "The pure crystal was relaxed in each method, at 0 K and with no thermal expansion. HSE06's was relaxed in r²SCAN with the hybrid's change in the forces and stress added, as found in a supercell of 63 atoms.", "Its harmonic force constants come from moving each atom by ±0.02 Å, in r²SCAN in a supercell of 224 atoms. HSE06's and PBEsol's are those, plus the method's own difference from r²SCAN in 63 atoms. Each supercell has one k-point, away from Γ, and a cutoff of 420 eV. The dipoles' long-range part has VASP's Born charges in PBEsol, and the electronic permittivity in r²SCAN from our DFT code. It's multiplied by 1.07 in HSE06 and 0.89 in PBEsol, as fitted to their distant force constants.", "Its third- and fourth-order constants were fitted to the forces in small, randomly shaken supercells, in r²SCAN and in PBEsol. HSE06 has no fit of its own. It takes r²SCAN's, with the third order multiplied by 0.97, the ratio of the two methods' cubic forces in one shaken supercell.", "The conductivity is the lattice's alone, with three-phonon, four-phonon and natural isotope scattering, and is a mean over directions unless one is named. Relaxation times were summed over a mesh of 4,761 wavevectors, except in the three lowest branches, which our own script summed over 6,000 distinct ones that crowd towards Γ. There the three- and four-phonon rates are interpolated, with the three-phonon ones near Γ calculated on meshes two and four times as fine. For longer waves than were calculated, both are taken to fall as the square of the frequency. What the full solution of the Boltzmann equation adds to the relaxation times' result was taken from a mesh of 729 wavevectors, and the tunnelling between branches was added."], "known_error": "This method missed our pass mark against measurements at 300 K. For 11 impurities that give few free carriers, r²SCAN's added thermal resistivity is typically off by a factor of 1.6, either way, where the mark was 1.5. The worst three are off by 2.5 to 3, and the conductivity itself typically by 22%. Of 21 pairs of their samples that differ clearly, 15 are in the right order. A twelfth impurity gave no result. No oxide is in that check. The change in the force constants is cut off beyond the nearest atoms, in every method alike. Against r²SCAN's own forces for a frozen sound wave, on ten dopants, that put the bonds' part of the scattering off by about 10% in the middle of the acoustic band, and by a typical factor of 1.5 (2.7 at worst) at the lowest frequencies tested, either way. Against published calculations of 12 defects, r²SCAN's added resistivity is within 40% for nine. For three shallow dopants it's about two to four times smaller than theirs, which we haven't explained."}, "results": {"r²SCAN": {"mean_conductivity_at_300_K_W_per_m_K": {"pure": 24.6, "1e17 per cm³": 24.6, "1e18 per cm³": 24.6, "1e19 per cm³": 24.5, "1e20 per cm³": 23.5, "1e21 per cm³": 18.6}, "defects_per_cm3_that_lower_it_by": {"a tenth": 2.5e+20, "half": "over 1e21"}, "with_1e20_defects_per_cm3": {"fall_at_300_K_percent": 4.7, "added_thermal_resistivity_at_300_K_m_K_per_kW": 2.0, "conductivity_at_300_K_with_part_of_the_scattering_W_per_m_K": {"the change of mass alone": 24.6, "the change of the bonds alone": 23.5}, "other_conductivities_W_per_m_K": {"across c, at 300 K": {"pure": 27.8, "with_defects": 26.4}, "along c, at 300 K": {"pure": 18.2, "with_defects": 17.6}, "at 200 K": {"pure": 43.5, "with_defects": 40.2}, "at 400 K": {"pure": 17.2, "with_defects": 16.6}, "at 600 K": {"pure": 10.6, "with_defects": 10.4}, "with boundaries that limit free paths to 20 nm, at 300 K": {"pure": 5.76, "with_defects": 5.56}, "with boundaries that limit free paths to 100 nm, at 300 K": {"pure": 10.4, "with_defects": 9.81}, "with boundaries that limit free paths to 1000 nm, at 300 K": {"pure": 17.0, "with_defects": 16.0}}, "below_which_half_of_the_heat_is_carried_by_relaxation_times_at_300_K": {"frequency_THz": {"pure": 1.7}, "free_path_nm": {"pure": 180}}, "mean_scattering_rates_of_phonons_at_300_K_per_ns": {"0.5 THz": {"by_the_defects": 0.0093, "by_their_mass_alone": 5.8e-05, "by_their_bonds_alone": 0.0092, "in_the_pure_crystal": 1.8}, "1 THz": {"by_the_defects": 0.15, "by_their_mass_alone": 0.00095, "by_their_bonds_alone": 0.15, "in_the_pure_crystal": 8.0}, "1.5 THz": {"by_the_defects": 0.88, "by_their_mass_alone": 0.0053, "by_their_bonds_alone": 0.88, "in_the_pure_crystal": 21}, "2 THz": {"by_the_defects": 2.3, "by_their_mass_alone": 0.016, "by_their_bonds_alone": 2.2, "in_the_pure_crystal": 37}, "3 THz": {"by_the_defects": 50, "by_their_mass_alone": 2.1, "by_their_bonds_alone": 50, "in_the_pure_crystal": 130}, "4 THz": {"by_the_defects": 14, "by_their_mass_alone": 0.43, "by_their_bonds_alone": 13, "in_the_pure_crystal": 170}}}, "lowest_resonance": {"frequency_THz": 3.4}, "the_guest's_neighbours": [{"to": "6 O", "distance_Å": 2.21, "stretching_constant_eV_per_Å2": 4.1}], "In's_neighbours_in_the_pure_crystal": [{"to": "6 O", "distance_Å": 2.19, "stretching_constant_eV_per_Å2": 4.3}], "principal_stiffnesses_against_moving_that_atom_alone_eV_per_Å2": {"Ag": [12.2, 18.2, 18.2], "In in the pure crystal": [10.3, 19.5, 19.5]}}, "HSE06": {"mean_conductivity_at_300_K_W_per_m_K": {"pure": 25.5, "1e17 per cm³": 25.5, "1e18 per cm³": 25.5, "1e19 per cm³": 25.3, "1e20 per cm³": 24.2, "1e21 per cm³": 19.0}, "defects_per_cm3_that_lower_it_by": {"a tenth": 2.3e+20, "half": "over 1e21"}, "with_1e20_defects_per_cm3": {"fall_at_300_K_percent": 5.1, "added_thermal_resistivity_at_300_K_m_K_per_kW": 2.1, "conductivity_at_300_K_with_part_of_the_scattering_W_per_m_K": {"the change of mass alone": 25.5, "the change of the bonds alone": 24.2}, "other_conductivities_W_per_m_K": {"across c, at 300 K": {"pure": 28.7, "with_defects": 27.1}, "along c, at 300 K": {"pure": 19.1, "with_defects": 18.3}, "at 200 K": {"pure": 44.8, "with_defects": 41.1}, "at 400 K": {"pure": 17.8, "with_defects": 17.1}, "at 600 K": {"pure": 11.0, "with_defects": 10.8}, "with boundaries that limit free paths to 20 nm, at 300 K": {"pure": 5.88, "with_defects": 5.66}, "with boundaries that limit free paths to 100 nm, at 300 K": {"pure": 10.7, "with_defects": 10.0}, "with boundaries that limit free paths to 1000 nm, at 300 K": {"pure": 17.4, "with_defects": 16.3}}, "below_which_half_of_the_heat_is_carried_by_relaxation_times_at_300_K": {"frequency_THz": {"pure": 1.7}, "free_path_nm": {"pure": 180}}, "mean_scattering_rates_of_phonons_at_300_K_per_ns": {"0.5 THz": {"by_the_defects": 0.0099, "by_their_mass_alone": 5.5e-05, "by_their_bonds_alone": 0.0099, "in_the_pure_crystal": 1.7}, "1 THz": {"by_the_defects": 0.16, "by_their_mass_alone": 0.0009, "by_their_bonds_alone": 0.15, "in_the_pure_crystal": 8.2}, "1.5 THz": {"by_the_defects": 0.97, "by_their_mass_alone": 0.0051, "by_their_bonds_alone": 0.98, "in_the_pure_crystal": 20}, "2 THz": {"by_the_defects": 2.4, "by_their_mass_alone": 0.015, "by_their_bonds_alone": 2.3, "in_the_pure_crystal": 35}, "3 THz": {"by_the_defects": 56, "by_their_mass_alone": 2.3, "by_their_bonds_alone": 56, "in_the_pure_crystal": 120}, "4 THz": {"by_the_defects": 11, "by_their_mass_alone": 0.4, "by_their_bonds_alone": 9.9, "in_the_pure_crystal": 170}}}, "lowest_resonance": {"frequency_THz": 3.5}, "the_guest's_neighbours": [{"to": "6 O", "distance_Å": 2.2, "stretching_constant_eV_per_Å2": 3.9}], "In's_neighbours_in_the_pure_crystal": [{"to": "6 O", "distance_Å": 2.19, "stretching_constant_eV_per_Å2": 4.1}], "principal_stiffnesses_against_moving_that_atom_alone_eV_per_Å2": {"Ag": [13.1, 18.9, 18.9], "In in the pure crystal": [10.3, 19.5, 19.5]}}, "PBEsol": {"mean_conductivity_at_300_K_W_per_m_K": {"pure": 23.3, "1e17 per cm³": 23.3, "1e18 per cm³": 23.3, "1e19 per cm³": 23.2, "1e20 per cm³": 22.2, "1e21 per cm³": 17.7}, "defects_per_cm3_that_lower_it_by": {"a tenth": 2.6e+20, "half": "over 1e21"}, "with_1e20_defects_per_cm3": {"fall_at_300_K_percent": 4.6, "added_thermal_resistivity_at_300_K_m_K_per_kW": 2.1, "conductivity_at_300_K_with_part_of_the_scattering_W_per_m_K": {"the change of mass alone": 23.3, "the change of the bonds alone": 22.3}, "other_conductivities_W_per_m_K": {"across c, at 300 K": {"pure": 26.2, "with_defects": 24.9}, "along c, at 300 K": {"pure": 17.5, "with_defects": 16.9}, "at 200 K": {"pure": 41.0, "with_defects": 37.9}, "at 400 K": {"pure": 16.3, "with_defects": 15.7}, "at 600 K": {"pure": 10.2, "with_defects": 9.97}, "with boundaries that limit free paths to 20 nm, at 300 K": {"pure": 5.48, "with_defects": 5.28}, "with boundaries that limit free paths to 100 nm, at 300 K": {"pure": 9.81, "with_defects": 9.27}, "with boundaries that limit free paths to 1000 nm, at 300 K": {"pure": 16.0, "with_defects": 15.1}}, "below_which_half_of_the_heat_is_carried_by_relaxation_times_at_300_K": {"frequency_THz": {"pure": 1.6}, "free_path_nm": {"pure": 190}}, "mean_scattering_rates_of_phonons_at_300_K_per_ns": {"0.5 THz": {"by_the_defects": 0.0097, "by_their_mass_alone": 6.4e-05, "by_their_bonds_alone": 0.0096, "in_the_pure_crystal": 1.9}, "1 THz": {"by_the_defects": 0.16, "by_their_mass_alone": 0.001, "by_their_bonds_alone": 0.15, "in_the_pure_crystal": 8.4}, "1.5 THz": {"by_the_defects": 0.89, "by_their_mass_alone": 0.0058, "by_their_bonds_alone": 0.89, "in_the_pure_crystal": 22}, "2 THz": {"by_the_defects": 2.6, "by_their_mass_alone": 0.019, "by_their_bonds_alone": 2.5, "in_the_pure_crystal": 40}, "3 THz": {"by_the_defects": 39, "by_their_mass_alone": 1.5, "by_their_bonds_alone": 39, "in_the_pure_crystal": 120}, "4 THz": {"by_the_defects": 19, "by_their_mass_alone": 0.47, "by_their_bonds_alone": 17, "in_the_pure_crystal": 190}}}, "lowest_resonance": {"frequency_THz": 3.3}, "the_guest's_neighbours": [{"to": "6 O", "distance_Å": 2.2, "stretching_constant_eV_per_Å2": 3.9}], "In's_neighbours_in_the_pure_crystal": [{"to": "6 O", "distance_Å": 2.19, "stretching_constant_eV_per_Å2": 4.1}], "principal_stiffnesses_against_moving_that_atom_alone_eV_per_Å2": {"Ag": [11.6, 17.5, 17.5], "In in the pure crystal": [9.7, 18.4, 18.4]}}}, "agreement": "At 300 K, 1e20 of these defects per cm³ lower the mean conductivity by 4.7% in r²SCAN, 5.1% in HSE06 and 4.6% in PBEsol. So the methods agree closely on the added resistivity, whose largest value is 1.04 times the smallest. Beside that of the In that it replaces, the guest's mean stiffness is 1% lower in r²SCAN, 3% higher in HSE06 and the same in PBEsol. In every method the change of the bonds alone scatters more than that of mass. The lowest resonance is at 3.4 THz in r²SCAN, 3.5 THz in HSE06 and 3.3 THz in PBEsol.", "structure": {"host": {"cell_in_Å": {"r²SCAN": {"a": 3.317, "c": 25.809}, "HSE06": {"a": 3.313, "c": 25.837}, "PBEsol": {"a": 3.317, "c": 25.791}}, "sites_in_r²SCAN": [["Zn", "3a", 0.0, 0.0, -0.0004], ["In", "3a", 0.0, 0.0, 0.2153], ["Ga", "3a", 0.0, 0.0, 0.4313], ["O", "3a", 0.0, 0.0, 0.0973], ["O", "3a", 0.0, 0.0, 0.3548], ["O", "3a", 0.0, 0.0, 0.507], ["O", "3a", 0.0, 0.0, 0.9232]], "starting_structure": "a calculated one from the Materials Project"}, "the_guest's_place_in_r²SCAN_as_fractions_of_the_cell": [0.0, 0.0, 0.216], "nearby_atoms_in_r²SCAN_in_Å_from_the_guest_with_x_along_a_and_y_in_the_plane_of_a_and_b": [["Ag", 0.0, 0.0, 0.0], ["O", -1.68, 0.97, 1.06], ["O", 0.0, -1.94, 1.06], ["O", -1.67, -0.96, -1.08], ["O", 1.68, 0.97, 1.06], ["O", 0.0, 1.93, -1.08], ["O", 1.67, -0.96, -1.08], ["O", 0.0, 0.0, -3.07], ["In", 1.66, -2.87, -0.01], ["In", 1.66, 2.87, -0.01], ["In", -1.66, 2.87, -0.01], ["In", 3.31, 0.0, -0.01], ["In", -3.31, 0.0, -0.01], ["In", -1.66, -2.87, -0.01]]}, "notes": {"on all the methods": ["These values are for this defect alone, spread at random, with no clusters or precipitates. The higher concentrations may be far more than the crystal can dissolve.", "Scattering by the defect's spin, or by its hopping between equivalent distortions, is left out.", "Spin–orbit coupling is left out.", "In r²SCAN, the added resistivity at 1e20 per cm³ changes by 0.22% without the finest mesh of wavevectors, by relaxation times, and by 34% if the second neighbours' own force constants come from the strain alone. So the change in the bonds reaches far, and some of it probably lies beyond the atoms that were moved.", "The real material's atoms are disordered, which scatters phonons strongly. This ordered model conducts much better, so a defect lowers its conductivity by a larger share.", "The pure crystal's own force constants and scattering rates were calculated once beforehand, in 1,491 core-hours, which the runs below leave out."]}, "run_times": ["r²SCAN relaxation in VASP, 2 runs (63 atoms): 305 to 2,046 s each on 16 vCPUs (AMD EPYC, Intel Xeon).", "r²SCAN force constants in VASP, 3 runs (63 atoms): 1,490 to 2,635 s each on 16 vCPUs (AMD EPYC, Intel Xeon).", "the change in the force constants, and the supercell's stability, 4 runs: 2 s each on 4 vCPUs (AMD EPYC, Intel Xeon).", "r²SCAN relaxation in VASP (175 atoms): 1,989 s on 32 vCPUs (AMD EPYC).", "r²SCAN force constants in VASP, 3 runs (175 atoms): 6,765 to 8,130 s each on 32 vCPUs (AMD EPYC, Intel Xeon).", "the T-matrix, and the Boltzmann equation in phono3py, 3 runs: 227 to 288 s each on 16 vCPUs (AMD EPYC).", "the scattering's phase shifts, for any resonances, 3 runs: 62 to 79 s each on 16 vCPUs (AMD EPYC).", "HSE06 relaxation in VASP (63 atoms): 1,133 s on 32 vCPUs (Intel Xeon).", "HSE06 single point, with the orbitals' phases, in VASP (63 atoms): 724 s on 32 vCPUs (Intel Xeon).", "HSE06 force constants in VASP, 3 runs (63 atoms): 2,256 to 3,765 s each on 32 vCPUs (AMD EPYC).", "PBEsol relaxation in VASP (63 atoms): 381 s on 16 vCPUs (Intel Xeon).", "PBEsol force constants in VASP (63 atoms): 2,128 s on 16 vCPUs (AMD EPYC)."]}